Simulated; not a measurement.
{"formula": "K2PuW3O12", "space_group": "R-3m", "property": "refractive index and optical absorption", "method": {"name": "r²SCAN by independent particles, moved to HSE06's gap, without excitons, local fields, phonons or spin–orbit coupling", "program": "dft", "known_error": "We have no test on magnets, and in our tests on 54 other crystals with direct gaps over 1.2 eV, it missed the refractive index measured below the gap by 3% on average."}, "notes": ["Spin–orbit coupling, which is left out, splits a partly filled f shell, and may change the gap and this spectrum markedly.", "The onsets share the error of HSE06's gap. We have no test on such magnets, and in our tests on four magnetic dioxides of actinides HSE06 missed the measured gap by 0.3 eV on average.", "The remaining notes are on the crystal's structure and ground state.", "A partly filled 5f shell has several states in r²SCAN, and a calculation can end in one that is up to 0.1 eV per atom above the lowest, with another gap and another ranking of the magnetic orders.", "r²SCAN puts the filled 5f levels of plutonium too high and the empty ones too low, so the real gap may be much wider than r²SCAN's, as it was by 1.5 to 2 eV in our tests of three dioxides.", "With spin–orbit coupling a gap in r²SCAN is usually too narrow, so it needn't be nearer the real one than the gap without.", "r²SCAN can choose the wrong magnetic order, or give one to a crystal that really has none."], "caution": "Some of these results are doubtful; see the notes after them.", "structure": {"cell": {"a": 7.376, "c": 18.588}, "sites": [["K", "6c", 0, 0, 0.3431], ["Pu", "3a", 0, 0, 0], ["W", "9d", 0.5, 0, 0.5], ["O", "18h", 0.1205, 0.8795, 0.1787], ["O", "18h", 0.1437, 0.8563, 0.9337]], "relaxed_in": "r²SCAN", "starting_structure": "a calculated one from the Alexandria database"}, "values": {"refractive_index_at_long_wavelengths": 2.1, "electronic_permittivity": 4.42, "refractive_index_at_589_nm": 2.2, "refractive_index_at_589_nm_by_polarisation": {"across c": 2.15, "along c": 2.31}, "birefringence_at_long_wavelengths": 0.117, "birefringence_at_589_nm": 0.163, "abbe_number": 11, "onset_of_direct_absorption_at_1_per_μm_eV": 2.79, "onset_above_band_gap_eV": 0.09, "onset_of_direct_absorption_at_10_per_μm_eV": 2.84, "direct_absorption_at_589_nm_per_μm": 0, "efficiency_of_an_ideal_solar_cell_0.5_μm_thick_by_direct_absorption_percent": 6.0}, "ground_state": {"method": "r²SCAN", "program": "dft", "energy_above_hull_meV_per_atom": 83, "magnetic_order": "antiferromagnetic"}, "notes_on_the_results": {"notes": ["Every transition is moved up by 1.56 eV, which makes the least direct gap 2.79 eV, as in HSE06. The band gap in HSE06 is 2.70 eV, and without phonons nothing is absorbed between the two.", "The transition across r²SCAN's least direct gap is forbidden or nearly so: its Kane energy 2|p|²/m is under 0.01 eV. The first transition at that point whose mean Kane energy is 1 eV or more lies 2.52 eV higher. But absorption is strong just above that gap, so the transition across the least direct gap doesn't describe the edge.", "Some polarisation reaches 1 per μm at 2.79 eV, and at 3.37 eV all of them do, a spread of 0.59 eV. In between, the strongest absorption falls back to 0.82 per μm, at 2.96 eV.", "Up to 10 eV, the mean ε₂, smoothed by 0.1 eV, has peaks of 1.3 at 3.7 eV and 9.4 at 6.0 eV.", "Sunlight (AM1.5G) offers 4.0 mA/cm² above the band gap of 2.70 eV, of which a film 500 nm thick on a mirror, with no reflection at its front, absorbs 2.7 by direct transitions. With only the radiative loss of a perfect absorber with that gap, a film's efficiency would be 6.0%. That is as uncertain as the absorption near the edge.", "The shift exceeds the gap that it corrects, so the strength of the absorption near the edge is uncertain. Where that absorption is strong, the index is uncertain too, even at long wavelengths. In a magnet one shift for all transitions is crude, and those within an ion's own shell, which colour many such crystals, are missing. Its magnetic order, with its orbitals, has less symmetry than the given structure, and so adds to any difference between polarisations. Domains, or warmth, would average that part out. With Pu, spin–orbit coupling could lower the edge by anything from almost nothing to about 1.2 eV, and no value from this spectrum is corrected for that. If p, d or f levels of Pu and W form a band edge, spin–orbit coupling mixes them, which can brighten a weak or forbidden transition, though not one that parity forbids, and can shrink the spread between polarisations. r²SCAN misplaces the f levels of Pu, so the transitions from or to them are unreliable.", "The order of its spins splits polarisations that the given structure makes alike, so the spread of the onsets is unsure, and the birefringence may owe something to that order.", "The remaining notes are on the crystal's structure and ground state.", "The ground state's moments on plutonium are the spins alone, without the orbital moments that spin–orbit coupling brings. The real moments on plutonium, and their order, may be quite different, or they may vanish.", "In its magnetic order, a distortion strains the crystal by up to 1.0% and shifts atoms by up to 0.09 Å, which is averaged out in the structure that is given.", "The ground state's band edges weren't searched for again with spin–orbit coupling, so its gap with that may be too wide."]}, "run_times": {"this_property": ["HSE06 single point with band energies, 2 runs (36 atoms, 15 k-points, bands at 5 k-points, spin-polarised): 18 to 20 min each on 32 vCPUs (Intel Xeon).", "PBEsol+U single point, 2 runs (36 atoms, 4 k-points, spin-polarised): 34 to 48 s each on 4 vCPUs (Intel Xeon).", "PBEsol+U search for the lowest filling of the orbitals (36 atoms, 4 k-points, spin-polarised, light settings): 3.3 min on 4 vCPUs (Intel Xeon).", "r²SCAN single point with independent-particle optics, 2 runs (36 atoms, 64 k-points, spin-polarised): 96 s (1 k-point for the optics, 102 empty bands) and 60 min (173 empty bands, k·p interpolation between the k-points) on 16 vCPUs (Intel Xeon).", "Together these used 37 vCPU-hours."]}}